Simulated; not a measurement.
{"formula": "GeRuS", "space_group": "Pmn2_1", "property": "spontaneous polarisation and its reversal", "method": {"name": "r²SCAN, with a search for a non-polar structure from which the Berry phase could be followed, at 0 K", "program": "The DFT code, with our own scripts for that search", "known_error": "In our tests on eight crystals a second program repeated the reference's energy within about 4 meV per atom, but those references all had sound paths to their crystals, and lay less than 200 meV per atom above them."}, "notes": ["The reference was relaxed with its symmetry held, and is given with its own axes, origin and order of sites.", "The search went on to far references, which take a large shear, or a shift of over 1.2 Å for some atom or 0.56 Å as a root mean square.", "Of four far references that were found, DFT was given only the nearest two.", "References were sought only in the crystal's primitive cell. An antipolar order that needs a larger cell wasn't tried, and could lie far lower, even below the crystal."], "caution": "Some of these results are doubtful; see the notes after them.", "structure": {"cell": {"a": 2.969, "b": 5.312, "c": 6.063}, "sites": [["Ge", "2a", 0, 0.0794, 0], ["Ru", "2a", 0, 0.2752, 0.3592], ["S", "2a", 0, 0.4236, 0.7373]], "relaxed_in": "r²SCAN", "starting_structure": "a calculated one from the Alexandria database"}, "values": {"spontaneous_polarisation_μC_per_cm2": null, "switching_barrier_upper_bound_meV_per_atom": null, "polar_well_depth_upper_bound_meV_per_atom": null, "ideal_switching_field_upper_bound_MV_per_cm": null, "reference_energy_above_the_crystal_meV_per_atom": 408, "reference_structure": {"space_group": "Pmma", "cell": {"a": 6.814, "b": 2.873, "c": 5.131}, "sites": [["Ge", "2a", 0, 0, 0], ["Ru", "2f", 0.25, 0.5, 0.2375], ["S", "2e", 0.25, 0, 0.5846]]}}, "ground_state": {"method": "r²SCAN", "program": "dft", "energy_above_hull_meV_per_atom": 20, "magnetic_order": "none"}, "notes_on_the_results": {"notes": ["No polarisation or barrier is given. The reference is a non-polar structure halfway to the reversed crystal, but it has no gap, or one under 0.15 eV, in r²SCAN (whose gaps are usually too narrow). Each atom is taken straight to a nearby place of its kind in the reversed copy, so routes on which a group turns far, and most on which layers slide, aren't tried.", "The reference lies so high that it says little of how firmly the crystal is polar, and no depth is given for the polar well.", "A far one, in space group Pmmn, lies 333 meV per atom above the crystal. It gives no polarisation, since it has no gap, or one under 0.15 eV, in r²SCAN (whose gaps are usually too narrow).", "A far one, in space group Pmma, lies 736 meV per atom above the crystal. It gives no polarisation, since it has no gap, or one under 0.15 eV, in r²SCAN (whose gaps are usually too narrow).", "The remaining notes are on the crystal's structure and ground state.", "The crystal lies 20 meV per atom above another structure of this formula, one from Alexandria in space group Pmn2_1 too but with its atoms arranged differently.", "At its size, the gap in r²SCAN is typically 20 to 40% too narrow, by our tests, and can be under half the real one."]}, "run_times": {"this_property": ["r²SCAN relaxation, 4 runs (6 atoms): from 13 s (360 k-points, 7 steps) to 24 s (200 k-points, 14 steps) on 4 vCPUs, summing to 74 s.", "r²SCAN relaxation, 4 runs (6 atoms): from 10 s (360 k-points, 6 steps) to 20 s (840 k-points, 6 steps) on 16 vCPUs (AMD EPYC), summing to 53 s.", "The learned potential PET-OMat, screening of polarisation-switching paths (6 atoms, 4 paths): 15 s on 4 vCPUs (Intel Xeon).", "r²SCAN single point, 2 runs (6 atoms): 9 s (864 k-points) and 10 s (936 k-points) on 4 vCPUs (AMD EPYC).", "Together these used 21 vCPU-minutes."]}}